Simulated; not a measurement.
{"formula": "CoRu3", "space_group": "P-6m2", "property": "lattice thermal conductivity", "of": {"temperature_K": 300}, "method": {"name": "the phonons' Boltzmann equation with three-phonon, four-phonon and isotope scattering but none by electrons or spins, and wave-like tunnelling between branches, on forces from r²SCAN", "program": "The DFT code, phono3py 4.13 and FourPhonon 1.3, with our own scripts for the force constants", "known_error": "In our test on six metals, against the lattice's part in published calculations that have the electrons' scattering, three came within 15% and three were about 2 to 4 times too high, and four carbides and nitrides that we checked for their high values were 4 to 9 times too high."}, "notes": ["The conductivity is the ordered model's. Scattering by disorder is left out, so the disordered alloy's may be several times lower, above all where it mixes unlike masses.", "The conductivity is a mean over directions, for the perfect lattice as it is at 0 K, whether or not that survives to this temperature.", "The force constants were fitted to the forces in 108 randomly displaced supercells, without the long-range forces of Born charges, which need a gap.", "The forces are those of the ferromagnetic state that was calculated, at 0 K. Heat that the spins carry is left out, and so is their scattering of phonons. That scattering would lower the lattice's part, above all where the spins are disordered.", "In r²SCAN the crystal has no gap, or one of under 0.1 eV. Heat that electrons carry, which is most of a good metal's, is left out, and so is their scattering of phonons. In our test, InAs, InSb and black phosphorus, whose calculated gaps are under 0.1 eV, came within 13% of their measured conductivities. Cu, TiC and θ-TaN came within 15% of the lattice's part in published calculations that have that scattering, but W was 4 times as high. Al was about 2 to 3.5 times as high as published even without it. TiN, HfN, TaC and NbC, which were checked for their high values, were 4 to 9 times as high as published lattice parts.", "The strongest bonds set the cubic forces' share, which says little of a loosely held atom.", "The carriers' medians are weighted by the heat that each mode carries, and that of the free path needn't be the product of the other two. These medians follow whichever modes still carry the heat, so more scattering can raise them.", "Branches are counted from the lowest at each wavevector.", "The phonons' mesh has 3,703 wavevectors, and a listed mode's share of the heat is that of all its equivalent wavevectors together. The modes nearest Γ also stand for the longer waves that the mesh misses, so their shares, and those of the lowest frequencies, depend on the mesh.", "Tunnelling between branches is in the conductivity, and is left out of the shares of the heat and of the medians. Tunnelling isn't calculated again for any figure in grains, with one isotope or without four-phonon scattering.", "The grains' walls are taken to scatter every phonon.", "The heat capacity and the diffusivity too are the vibrations' alone.", "The supercells' electrons are smeared by 0.2 eV, which weakens any anomaly that comes from the Fermi surface.", "Wavevectors q are in the reciprocal axes of the conventional cell.", "The remaining notes are on the crystal's structure and ground state.", "r²SCAN puts the magnetic metals Cr, Fe and Co too low in energy beside many of their compounds, so one that has been made can seem unstable, most of all where that element is among its competing phases.", "r²SCAN can give a metal moments that are too large, or that the real one lacks, and can choose the wrong order."], "structure": {"cell": {"a": 2.677, "c": 8.337}, "sites": [["Co", "1a", 0, 0, 0], ["Ru", "1b", 0, 0, 0.5], ["Ru", "2h", "1/3", "2/3", 0.2462]], "relaxed_in": "r²SCAN", "starting_structure": "an ordered model of a disordered alloy, made by putting other elements into a structure from the Materials Project or the Crystallography Open Database and relaxing it with the learned potential PET-OMat"}, "values": {"conductivity_W_per_m_K": 16, "conductivity_by_axis_W_per_m_K": {"a": 17, "b": 17, "c": 15}, "isotopically_pure_conductivity_W_per_m_K": 20, "conductivity_in_100_nm_grains_W_per_m_K": 13, "lattice_thermal_diffusivity_mm2_per_s": 5.5, "isochoric_heat_capacity_MJ_per_m3_K": 2.97, "heat_carriers": {"median_free_path_nm": 21, "median_speed_km_per_s": 2.2, "median_lifetime_ps": 9.4, "percent_of_heat_capacity_that_carries_half_the_heat": 8.4}, "frequency_below_which_heat_is_carried_cm-1": {"50%": 155, "90%": 215}, "percent_of_heat_by_frequency_cm-1": {"0 to 25": 3, "25 to 50": 8, "50 to 75": 6, "75 to 100": 8, "100 to 125": 12, "125 to 150": 12, "150 to 175": 18, "175 to 200": 18, "200 to 225": 11, "225 to 250": 5, "over 250": 1}, "percent_of_heat_by_branch": {"1": 10, "2": 15, "3": 16, "4": 12, "5": 12, "6": 8, "7 to 12": 27}, "modes_that_carry_the_most_heat": [{"branch": 3, "at": "q = (1/23, 0, 0)", "equivalent_wavevectors": 6, "frequency_cm-1": 43, "speed_km_per_s": 6.7, "lifetime_ps": 33, "percent_of_heat": 2.1}, {"branch": 3, "at": "q = (1/23, 0, 1/7)", "equivalent_wavevectors": 12, "frequency_cm-1": 54, "speed_km_per_s": 6.3, "lifetime_ps": 17, "percent_of_heat": 1.7}, {"branch": 2, "at": "q = (1/23, 0, 1/7)", "equivalent_wavevectors": 12, "frequency_cm-1": 33, "speed_km_per_s": 3.8, "lifetime_ps": 33, "percent_of_heat": 1.2}, {"branch": 2, "at": "q = (1/23, 0, 0)", "equivalent_wavevectors": 6, "frequency_cm-1": 24, "speed_km_per_s": 3.7, "lifetime_ps": 46, "percent_of_heat": 0.9}, {"branch": 1, "at": "q = (1/23, 0, 1/7)", "equivalent_wavevectors": 12, "frequency_cm-1": 31, "speed_km_per_s": 3.6, "lifetime_ps": 28, "percent_of_heat": 0.9}, {"branch": 1, "at": "q = (1/23, 0, 0)", "equivalent_wavevectors": 6, "frequency_cm-1": 22, "speed_km_per_s": 3.5, "lifetime_ps": 50, "percent_of_heat": 0.9}, {"branch": 3, "at": "q = (2/23, 1/23, 1/7)", "equivalent_wavevectors": 24, "frequency_cm-1": 109, "speed_km_per_s": 4.8, "lifetime_ps": 8.6, "percent_of_heat": 0.7}, {"branch": 3, "at": "q = (0, 0, 1/7)", "equivalent_wavevectors": 2, "frequency_cm-1": 38, "speed_km_per_s": 6.5, "lifetime_ps": 34, "percent_of_heat": 0.7}], "heat_capacity_weighted_anharmonic_linewidth_percent_of_frequency": 0.47, "cubic_forces_at_classical_thermal_displacements_percent_of_harmonic": 14, "four_phonon_percent_of_heat_carrying_phonons_scattering": 13, "tunnelling_percent_of_conductivity": 1}, "ground_state": {"method": "r²SCAN", "program": "dft", "energy_above_hull_meV_per_atom": 108, "magnetic_order": "ferromagnetic"}, "notes_on_the_results": {"notes": ["The conductivity would be 21% higher without four-phonon scattering, and 6% lower in the relaxation-time approximation.", "Our own correction for the longest sound waves, which phono3py's mesh samples poorly, gives 4% of the conductivity.", "A separate calculation of its harmonic spectrum, by frozen waves, found no imaginary mode at its own wavevectors."]}, "run_times": {"this_property": ["Drawing of randomly displaced supercells: 1 s on 4 vCPUs (AMD EPYC).", "r²SCAN single point, 112 runs (spin-polarised): from 20 s (16 atoms, 75 k-points) to 3.1 min (32 atoms, 104 k-points) on 16 vCPUs, summing to 1.7 h.", "phono3py and FourPhonon, phonon Boltzmann transport with three-phonon scattering and randomly sampled four-phonon processes, after a fit of force constants to given forces (4 atoms, 3,703 three-phonon q-points): 3.1 min on 16 vCPUs (Intel Xeon).", "Together these used 28 vCPU-hours."]}}